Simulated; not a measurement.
{"what": "The passage of one Si atom through graphene with a 21.8° tilt boundary of pentagons and heptagons.", "series": ["Non-metal atoms through graphene with a 21.8° tilt boundary of pentagons and heptagons (the atom changes)", "Si atoms through openings in graphene (the opening changes)"], "method": "Plane-wave PAW DFT in VASP 6.6.1, with Gaussian smearing of 0.05 eV, and a correction of the energy for the cell's dipole. Structures, and every value that names no other method, are from r²SCAN+rVV10 on a shifted 2×2 k-mesh, at its own lattice constant. Structures, paths and vibrations are on quicker settings (450 eV, coarser grids and softer datasets), and the values under energies are single points at 500 eV. At each minimum and top the next lower total moment was tried too. So was the next higher, if the free guest and the empty sheet have that much, if moments were opposed, or if the gap for turning a spin was under 1.2 eV. Where a low-lying state had two or more unpaired electrons on separate atoms, one start with those opposed was tried as well. The values of HSE06+D3(BJ), rev-vdW-DF2, RPBE+D3(0) are single points at those structures, from r²SCAN+rVV10's lowest spin state and any of another total within 0.4 eV, and not their own minima or saddles. D3 is added by the library dftd3, with no three-body term. Each value under energies includes the change that r²SCAN+rVV10 gave on a shifted 4×4 k-mesh. The periodic cell is neutral, with one guest, and the sheet free-standing, with no substrate or field. Spin is collinear, with no spin–orbit coupling. Energies are static, with no zero-point or thermal terms, except where they say so.", "search": "The learned potential PET-MAD-S 1.6 proposed the structures: it dropped the atom on up to ten spots of each face (or of one, where they're alike) and put it at 16 random places in the sheet, all within 2.3 Å of the defect's middle, and relaxed 9 ways through, of which 1 had its minima relaxed in DFT. The minima and tops given here were then relaxed in r²SCAN+rVV10, with every atom free and the cell fixed, by our own optimiser. A hop's images were roughly relaxed across it, each with a spring to its proposed place, and its saddle was then converged with no spring. A saddle's order was tested only in the guest's own vibrations. The atom was also dropped into the widest channel in r²SCAN+rVV10 itself, and straight over the potential's best landing if that lay within the sheet and no other drop had reached it. The path is the lowest over all those hops, which may be joined through copies by symmetry. Hops that looked far lower than the highest weren't climbed. No path was tried on which the atom stays behind in place of one of the sheet's, or carries one away, so a lower route may exist.", "lab_check": "This kind missed its only measured barrier: r²SCAN+rVV10 gives 4.2 eV for H through flat graphene, four times the 1.0 eV that one lab infers for it (Sun et al., arXiv:1912.09220), perhaps of another process. H's binding to graphene is within 3% of a value inferred from its lifetime on graphite, and Si's bond in graphene's vacancy within 4% of its imaged length. Six of seven observed sites or moments are right. The exception is H on h-BN, which is seen on B in a thin film, and here rests unbonded. Nothing is checked for the chalcogenides, or for a barrier at a defect.", "known_errors": "The search can miss a lower path or minimum. Two random cases that were searched again, harder and from another seed, gave the same within 1 meV, which is too few to say how often. The cell's size is still untested for atoms. The other functionals are at the main one's lattice constant, so part of their spread is strain. In graphene and h-BN, RPBE gains about 0.8 eV for each Å by which the sheet's bonds lengthen in all, which can be most of a low barrier, and rev-vdW-DF2 a third of that. ", "definitions": "A minimum counts if the guest has pulled none of the sheet's atoms from its place and lies within 3.1 Å of the defect's axis, or else only where no other was found. A landing is the lowest such one that an atom dropped from that side relaxed into, which can lie within the sheet, or any lower one on the paths at over 0.5 Å from the middle on that side, if the way from there has the same top. A barrier is the path's top over that landing, so it leaves out the energy to get away again afterwards. The binding energy is the free atom's and the empty sheet's, less that of the deepest minimum that counts, which needn't lie on the path. A height is over the sheet's middle plane, as that lies about the atom. ", "doubts": ["Some of these results are doubtful; see the notes after them."], "empty_sheet": {"cell": "C96", "lattice_constant_A": 2.456, "faces_are_alike": true, "widest_straight_channel_radius_to_the_nuclei_A": 1.54, "cell_moment_muB": 0, "about": "The cell holds two opposed boundaries, 9.7 Å apart. Its sides were relaxed beforehand in another program (our DFT code), and scaled to this lattice constant."}, "free_atom_moment_muB": {"r²SCAN+rVV10": 2.0, "HSE06+D3(BJ)": 2.0, "rev-vdW-DF2": 2.0, "RPBE+D3(0)": 2.0}, "outcome": "In r²SCAN+rVV10 the top lies 2.4 eV over the free atom, so a landed atom leaves the sheet more easily than it passes, unless leaving has as high a barrier, which wasn't calculated.", "energies": {"barrier_from_above_eV": {"r²SCAN+rVV10": 4.02, "HSE06+D3(BJ)": 4.31, "rev-vdW-DF2": 3.85, "RPBE+D3(0)": 3.36}, "binding_energy_eV": {"r²SCAN+rVV10": 1.59, "HSE06+D3(BJ)": 1.64, "rev-vdW-DF2": 1.72, "RPBE+D3(0)": 1.38}, "top_over_the_free_atom_eV": {"r²SCAN+rVV10": 2.43, "HSE06+D3(BJ)": 2.67, "rev-vdW-DF2": 2.13, "RPBE+D3(0)": 1.98}, "deepest_minimum_over_an_adatom_on_the_perfect_sheet_eV": {"r²SCAN+rVV10": -1.02, "HSE06+D3(BJ)": -1.1, "rev-vdW-DF2": -1.04, "RPBE+D3(0)": -0.95}, "top_over_an_adatom_on_the_perfect_sheet_eV": {"r²SCAN+rVV10": 3.0, "HSE06+D3(BJ)": 3.21, "rev-vdW-DF2": 2.81, "RPBE+D3(0)": 2.41}}, "the_guest's_vibrations_per_cm": {"about": "Harmonic, and negative where imaginary. The sheet is held still, so the top's lowest, which is taken as the one along the path, can be real. Those under about 100, or 200 for H, are within the noise.", "at_the_landing_from_above": [152, 168, 380], "at_the_top": [325, 490, 657]}, "what_zero_point_energy_would_add_to_the_barrier_eV": 0.03, "rates": {"about": "Passages a second of an atom at the upper landing, by harmonic transition-state theory with no tunnelling: the prefactor times exp(−barrier/kT). The prefactor has only the guest's own vibrations and zero-point energy, with the sheet held still and soft or imaginary modes taken as at least 50 cm⁻¹, so it's rough, by a factor of ten or more. It leaves out getting away on the far side, and the atom's leaving, pairing or etching the sheet by easier ways.", "at_25_C": {"log10_of_the_prefactor_per_s": 11.8, "log10_of_the_rate_per_s": {"r²SCAN+rVV10": -56.2, "HSE06+D3(BJ)": -61.1, "rev-vdW-DF2": -53.3, "RPBE+D3(0)": -45.0}, "spread_in_decades": 16.1}, "at_400_C": {"log10_of_the_prefactor_per_s": 11.9, "log10_of_the_rate_per_s": {"r²SCAN+rVV10": -18.2, "HSE06+D3(BJ)": -20.4, "rev-vdW-DF2": -16.9, "RPBE+D3(0)": -13.2}, "spread_in_decades": 7.1}}, "landing_from_above": {"height_A": 1.86, "nearest_neighbours_A": {"C": [2.11, 2.11, 2.17, 2.17, 2.23]}, "moment_in_the_guest's_paw_sphere_muB": 0.0, "guest_bader_charge_e": 1.12, "largest_move_of_a_sheet_atom_A": 0.21, "cell_moment_muB": 0}, "top_of_the_path": {"height_A": 0.61, "nearest_neighbours_A": {"C": [1.79, 1.79, 1.88, 1.9]}, "moment_in_the_guest's_paw_sphere_muB": 0.0, "guest_bader_charge_e": 2.73, "largest_move_of_a_sheet_atom_A": 1.7, "sheet_bonds_opened": ["C–C from 1.44 to 2.50 Å", "C–C from 1.49 to 2.70 Å"], "cell_moment_muB": 0, "energy_of_deforming_the_sheet_alone_eV": 12.01}, "path": {"about": "From above to below, in r²SCAN+rVV10 on the quicker settings and the coarser mesh. Energies count from the landing from above, and the images' include the smearing's entropy. Images are only roughly relaxed, on springs, and can lie a few per cent over a saddle. Of two humps in a hop that mirror each other only one was climbed.", "steps": [{"minimum_eV": 0.0, "height_A": 1.86, "nearest_neighbours_A": {"C": [2.11, 2.11, 2.17, 2.17, 2.23]}}, {"hop": "not climbed, as it looked far lower than the highest"}, {"minimum_eV": 0.16, "height_A": 1.93, "nearest_neighbours_A": {"C": [2.05, 2.08, 2.24]}}, {"hop": "climbed", "top_eV": 3.73, "images_height_A": [1.93, 1.83, 1.83, 1.6, 1.14, 0.88, 0.56], "images_eV": [0.16, 0.29, 0.56, 1.02, 3.73, 3.12, 2.84], "images_cell_moment_muB": [1.0, 0.0, 0.0, 0.0, 0.0, 0.0, 0.0]}, {"minimum_eV": 2.84, "height_A": 0.56, "nearest_neighbours_A": {"C": [1.83, 1.85, 1.85, 1.9]}}, {"hop": "climbed", "top_eV": 3.95, "images_height_A": [0.56, 0.63, 0.69, 0.61, 0.46, 0.21, -0.07, -0.34, -0.48], "images_eV": [2.84, 2.92, 3.3, 3.95, 3.85, 3.44, 3.09, 2.89, 2.84], "images_cell_moment_muB": [0.0, 0.0, 0.0, 0.0, 0.0, 0.0, 0.0, 0.0, 0.0]}, {"minimum_eV": 2.84, "height_A": -0.48, "nearest_neighbours_A": {"C": [1.83, 1.85, 1.85, 1.9]}}, {"hop": "a copy of another by symmetry", "top_eV": 3.73, "images_height_A": [-0.48, -0.8, -1.05, -1.52, -1.75, -1.75, -1.85], "images_eV": [2.84, 3.12, 3.73, 1.02, 0.56, 0.29, 0.16], "images_cell_moment_muB": [0.0, 0.0, 0.0, 0.0, 0.0, 0.0, 1.0]}, {"minimum_eV": 0.16, "height_A": -1.85, "nearest_neighbours_A": {"C": [2.05, 2.08, 2.24]}}, {"hop": "not climbed, as it looked far lower than the highest"}, {"minimum_eV": 0.0, "height_A": -1.77, "nearest_neighbours_A": {"C": [2.11, 2.11, 2.17, 2.17, 2.23]}}], "crosses_this_far_from_the_axis_A": 0.3}, "structures": {"about": "Cartesian positions in Å, from r²SCAN+rVV10, of the guest and then of 30 of the sheet's atoms about its way.", "cell": [[13.058, 0.0, 0.0], [0.0, 19.357, 0.0], [0.0, 0.0, 14.0]], "empty": ["C -3.27 2.38 0.03", "C -2.79 1.11 0.04", "C -5.03 0.00 0.03", "C -1.43 0.72 0.04", "C 0.95 1.39 0.03", "C -0.44 1.71 0.03", "C 5.10 -0.72 0.04", "C 1.84 2.52 0.02", "C 1.38 3.87 0.01", "C -2.31 3.41 0.01", "C -0.92 3.08 0.02", "C 0.00 4.16 0.01", "C 3.74 -1.11 0.04", "C 3.26 2.38 0.03", "C 3.26 -2.38 0.03", "C -2.31 -3.41 0.02", "C 2.89 0.00 0.04", "C 1.50 0.00 0.03", "C 3.74 1.11 0.04", "C 5.10 0.72 0.04", "C 1.84 -2.52 0.02", "C -0.44 -1.71 0.03", "C 0.95 -1.39 0.03", "C -0.92 -3.08 0.02", "C 0.00 -4.16 0.01", "C 1.38 -3.87 0.01", "C -1.43 -0.72 0.04", "C -3.64 0.00 0.04", "C -2.79 -1.11 0.04", "C -3.27 -2.38 0.03"], "landing_from_above": ["Si -2.31 -0.02 2.01", "C -3.28 2.40 0.17", "C -2.79 1.11 0.23", "C -5.06 0.00 0.17", "C -1.42 0.72 0.25", "C 0.95 1.39 0.16", "C -0.42 1.74 0.18", "C 5.09 -0.73 0.17", "C 1.85 2.53 0.14", "C 1.39 3.88 0.08", "C -2.32 3.42 0.12", "C -0.91 3.09 0.13", "C 0.00 4.17 0.07", "C 3.74 -1.11 0.17", "C 3.26 2.39 0.15", "C 3.26 -2.39 0.10", "C -2.32 -3.42 0.05", "C 2.89 0.00 0.20", "C 1.51 0.00 0.18", "C 3.74 1.11 0.20", "C 5.09 0.73 0.19", "C 1.85 -2.53 0.08", "C -0.42 -1.74 0.14", "C 0.95 -1.39 0.13", "C -0.91 -3.09 0.07", "C 0.00 -4.17 0.00", "C 1.39 -3.87 0.01", "C -1.42 -0.73 0.23", "C -3.65 0.00 0.23", "C -2.79 -1.12 0.20", "C -3.28 -2.40 0.12"], "top_of_the_path": ["Si -0.06 -0.36 1.43", "C -3.19 2.40 0.85", "C -2.66 1.13 1.21", "C -4.93 0.00 0.59", "C -1.29 1.07 1.69", "C 1.06 1.87 1.40", "C -0.40 2.13 1.43", "C 5.00 -0.73 0.68", "C 1.95 2.85 1.00", "C 1.45 4.11 0.61", "C -2.29 3.51 0.70", "C -0.89 3.34 0.89", "C 0.04 4.35 0.54", "C 3.60 -1.11 0.86", "C 3.32 2.51 0.85", "C 3.17 -2.43 0.56", "C -2.41 -3.48 -0.38", "C 2.82 0.13 1.15", "C 1.49 0.54 1.45", "C 3.75 1.19 0.97", "C 5.08 0.73 0.74", "C 1.76 -2.78 0.45", "C -0.55 -2.20 0.24", "C 0.71 -1.96 0.81", "C -1.01 -3.35 -0.30", "C -0.03 -4.34 -0.41", "C 1.35 -4.02 -0.14", "C -1.37 -1.12 0.48", "C -3.50 -0.02 0.80", "C -2.74 -1.16 0.39", "C -3.30 -2.38 -0.04"]}, "notes_on_the_results": {"doubts": ["1 of the proposed minima didn't relax in DFT, and could be lower."]}, "run_times": ["r²SCAN+rVV10 relaxations of the perfect sheet's unit in VASP, at eight lattice constants (2 atoms): 292 s on 8 vCPUs (AMD EPYC).", "r²SCAN+rVV10 relaxation in VASP, with any trials of other spin states, 7 runs (96 to 97 atoms): 1,489 to 27,409 s each on 16 vCPUs (AMD EPYC).", "a search for resting places and paths, by the learned potential PET-MAD-S 1.6 (97 atoms): 1,555 s on 8 vCPUs (AMD EPYC).", "r²SCAN+rVV10 relaxation of one image across its path, in VASP, 13 runs (97 atoms): 1,358 to 5,540 s each on 16 vCPUs (AMD EPYC, Intel Xeon).", "r²SCAN+rVV10 search for a saddle in VASP, with the guest's vibrations and any trials of other spin states there, 2 runs (97 atoms): 3,148 to 18,985 s each on 16 vCPUs (AMD EPYC, Intel Xeon).", "single points in VASP, with any trials of other spin states, by r²SCAN+rVV10, rev-vdW-DF2, RPBE+D3(0), 3 runs (96 to 97 atoms): 6,090 to 13,676 s each on 16 vCPUs (AMD EPYC).", "single points in VASP, with any trials of other spin states, by r²SCAN+rVV10, HSE06+D3(BJ), 3 runs (96 to 97 atoms): 2,823 to 8,969 s each on 32 vCPUs (AMD EPYC, Intel Xeon).", "single points in VASP, with any trials of other spin states, by r²SCAN+rVV10 (96 atoms): 5,084 s on 16 vCPUs (AMD EPYC).", "the guest's vibrations by finite differences, in r²SCAN+rVV10, in VASP (97 atoms): 1,270 s on 16 vCPUs (AMD EPYC).", "single points in VASP, with any trials of other spin states, by r²SCAN+rVV10, rev-vdW-DF2, RPBE+D3(0) (1 atoms): 538 s on 8 vCPUs (Intel Xeon).", "single points in VASP, with any trials of other spin states, by r²SCAN+rVV10, HSE06+D3(BJ) (1 atoms): 351 s on 8 vCPUs (Intel Xeon).", "single points in VASP, with any trials of other spin states, by r²SCAN+rVV10 (1 atoms): 328 s on 8 vCPUs (AMD EPYC)."]}